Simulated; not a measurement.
{"formula": "Cu3MoO5(SO4)", "space_group": "Pnma", "property": "magnetic ground state among collinear orders", "method": {"name": "r²SCAN", "program": "dft", "known_error": "On insulators without a U in our tests, it told rightly whether a magnet has a net moment or is an antiferromagnet in 124 of 135, missed measured ordered moments by 0.4 μB on average, and gave an order to 9 of 22 that really have none. Its competing phases and elements may have used any of our builds. Put on one zero, their energies agreed within 0.13 meV per atom in nine of ten, but about one magnetic run in fifty ended in another state."}, "notes": ["The moments are spins alone, and a site's is that within a sphere whose radius is about 0.4 of its atom's shortest bond.", "A label such as Cu1 counts that element's sites, in the structure's order."], "caution": "Some of these results are doubtful; see the notes after them.", "structure": {"cell": {"a": 7.428, "b": 6.835, "c": 13.394}, "sites": [["Cu", "4a", 0, 0, 0], ["Cu", "4c", 0.155, 0.25, 0.167], ["Cu", "4c", 0.3307, 0.25, 0.9516], ["Mo", "4c", 0.2427, 0.25, 0.6974], ["S", "4c", 0.1741, 0.25, 0.4092], ["O", "4c", 0.037, 0.25, 0.6324], ["O", "4c", 0.1046, 0.25, 0.0265], ["O", "4c", 0.1928, 0.25, 0.8246], ["O", "4c", 0.2378, 0.25, 0.3051], ["O", "4c", 0.4753, 0.25, 0.0848], ["O", "8d", 0.1353, 0.5329, 0.1659], ["O", "8d", 0.2451, 0.0744, 0.4612]], "relaxed_in": "r²SCAN", "starting_structure": "a calculated one from the Materials Project"}, "values": {"magnetic_order": "antiferromagnetic", "kind_of_order_is_decided_in_this_method": true, "net_moment_μB_per_formula_unit": 0.0, "site_moments_μB": {"Cu1": [0.65, -0.65], "Cu2": [0.67, -0.67], "Cu3": [0.68, -0.68], "O2": [0.22, -0.22], "O3": [0.05, -0.05], "O5": [0.03, -0.03], "O6": [0.05, -0.05], "O7": [0.04, -0.04]}, "list_of_orders": [{"order": "the ground state's order (spins opposed in half of the Cu1–Cu2 pairs at 3.04 Å, none of the Cu2–Cu3 pairs at 3.18 Å, all of the Cu2–Cu2 pairs at 4.33 Å and all of the Cu3–Cu3 pairs at 4.43 Å)", "energy_meV_per_magnetic_atom": -6.3}, {"order": "spins opposed in half of the Cu1–Cu2 pairs at 3.04 Å, all of the Cu2–Cu3 pairs at 3.18 Å, all of the Cu2–Cu2 pairs at 4.33 Å and all of the Cu3–Cu3 pairs at 4.43 Å", "energy_meV_per_magnetic_atom": -6.0}, {"order": "spins opposed in half of the Cu1–Cu2 pairs at 3.04 Å, none of the Cu2–Cu3 pairs at 3.18 Å, all of the Cu2–Cu2 pairs at 4.33 Å and none of the Cu3–Cu3 pairs at 4.43 Å", "energy_meV_per_magnetic_atom": -5.8}, {"order": "parallel spins", "energy_meV_per_magnetic_atom": 0}, {"order": "spins opposed in all of the Cu1–Cu2 pairs at 3.04 Å, all of the Cu2–Cu3 pairs at 3.18 Å, all of the Cu2–Cu2 pairs at 4.33 Å and none of the Cu3–Cu3 pairs at 4.43 Å", "energy_meV_per_magnetic_atom": 3.0}]}, "ground_state": {"method": "r²SCAN", "program": "dft", "energy_above_hull_meV_per_atom": 0}, "notes_on_the_results": {"notes": ["By their coarse meshes of k-points, the list's energies can be several meV off.", "Spins are opposed in half of the Cu1–Cu2 pairs at 3.04 Å and in half of the Cu1–Cu3 pairs at 3.06 Å.", "This is the lowest state found from 61 collinear starts. The list's distances and energies, per Cu, are from rougher runs with fewer k-points, on the structure relaxed from parallel spins. With the two compared states relaxed and with the full k-points, this state lies 7.0 meV per Cu below parallel spins. The list leaves out further states, from −5.7 up.", "In its magnetic order, a distortion shifts atoms by up to 0.01 Å, which is averaged out in the structure that is given.", "Without a U, the gap in r²SCAN of a compound with moments on an open d shell can be several times too narrow."]}}